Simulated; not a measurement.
{"formula": "ZrNi4Al8", "space_group": "I4/mmm", "property": "Bader charges", "method": {"name": "r²SCAN, with Bader's analysis of the density", "program": "our DFT code", "known_error": "In our tests on over 100 crystals, our DFT code's and VASP's mean charges of an element differed by 0.01 e in the median, and by about 0.3 e at most, in perchlorates, where our DFT code's match a calculation with all the electrons."}, "notes": ["Sites are numbered by element in the order of the structure's list, and are given only where an element's atoms differ by 0.05 e or more.", "A Bader charge is not an oxidation state: in a salt it's usually smaller, and in an alloy it also counts how the atoms share the space.", "Our own script averages the atoms' charges, and gives any maximum of the density on a bond between two like atoms of a non-metal or metalloid to those atoms.", "Electrons between the atoms, as in an electride, count as an atom's unless the density has a maximum there."], "structure": {"cell": {"a": 8.431, "c": 5.025}, "sites": [["Zr", "2a", 0, 0, 0], ["Ni", "8f", 0.25, 0.25, 0.25], ["Al", "8i", 0.3399, 0, 0], ["Al", "8j", 0.2809, 0.5, 0]], "relaxed_in": "r²SCAN", "starting_structure": "a calculated one from the Alexandria database"}, "values": {"mean_charges_e": {"Zr": 1.34, "Ni": -2.46, "Al": 1.06}, "charges_of_unlike_sites_e": {"Al1": 0.85, "Al2": 1.28}, "mean_basin_volumes_Å3": {"Zr": 15.4, "Ni": 20.8, "Al": 10.0}}, "ground_state": {"method": "r²SCAN", "program": "our DFT code", "energy_above_hull_meV_per_atom": 24, "magnetic_order": "none"}, "run_times": {"this_property": ["Our DFT code, r²SCAN single point with Bader charges (13 atoms, 500 k-points): 51 s on 4 vCPUs (AMD EPYC)."]}}